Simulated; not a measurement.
{"series": "the vacancy at site 102 in a stack of Si₀.₇₅Ge₀.₂₅ on Si(001), and in stacks of the same bonding, by the alloy's share of Ge", "what_changes": "the alloy's share of Ge", "about": "These values are gathered from the members' own records, and the series may have further members that aren't given here. A pair of members is compared in the methods that have both. The methods disagree on it if two put it in opposite orders, each by more than any stated margin, and it's otherwise too close to tell if one is within that margin. Signs are counted likewise. A percentage is null where the mean size is within the margin. Agreement between methods doesn't show that they're right.", "quantities": [{"quantity": "the level 0/−1, in eV over the valence edge that each member names", "methods_and_checks": ["Plane-wave PAW DFT, with waves that fade out about a cutoff of 510 eV and end at 561, the one k-point (¼, ¼, ¼) and 0.01 eV of Gaussian smearing. The meta-GGA r²SCAN and the screened hybrid HSE06 each relaxed all the atoms, at a fixed lattice. Each cell is a periodic stack of 200 to 350 atoms or so, and a charge's images are corrected for in a model of layered dielectrics. Each charge has the lowest form that a search found near that site with the charge kept at the defect. Where a level lies outside the stack's gap, one of its charges is only metastable, and may lie several eV over a form that gives its carrier to the bands. A layer's band edges are calculated apart, in the same functional on a k-mesh, and lined up by the potential at its inner atoms. They are the bulk material's, and lack a thin layer's confinement, though a monolayer's are those of the lone sheet. A crystal's have r²SCAN's shift from spin–orbit coupling, which nothing else has, and a glass's lie in the tails of its bands. Against 10 measured levels of dangling bonds at Si and SiC under SiO₂, HSE06 was 0.58 eV off on average (28% of the gap). That failed our check, as it did no better between like cases than predicting no change. On Si its +1/0 levels were on average 0.31 eV too low (28%), and its 0/−1 levels 0.13 eV too high (12%). On SiC those of a C adatom over a second-layer C, which may not be the measured centre, were 2.01 eV too high (62%). Against 46 measured levels of main-group defects in bulk crystals, placed in the middle of such stacks' channels, HSE06 gave a value for 43, and was 0.13 eV off on average (7% of the gap). That missed our marks, but beat predicting no change between like cases. Against 24 measured levels of transition metals placed likewise, HSE06 was 0.18 eV off on average (13% of the gap). That passed our check. Against 7 measured valence offsets of heterojunctions, HSE06 was 0.12 eV off on average (23% of their size). That missed our marks, but beat predicting no change between like cases. HSE06's isotropic hyperfine couplings were a median of 22% from 9 measured ones. That missed our marks, but beat predicting no change between like cases."], "members": [{"member": "25%: a vacancy of Si, 2.1 Å into the Si₀.₇₅Ge₀.₂₅ from interface 1, the (001) interface of Si₀.₇₅Ge₀.₂₅ under Si (at Si102, which was bonded to four Si), from the valence edge of Si₀.₇₅Ge₀.₂₅", "note": "In r²SCAN charge +2 lies 0.21 eV lower, by its relaxation alone, once the defect has moved to a site nearby, which isn't counted here. In r²SCAN charge +1 lies 0.19 eV lower, by its relaxation alone, once the defect has moved to a site nearby, which isn't counted here. In r²SCAN charge 0 lies 0.60 eV lower, by its relaxation alone, once the defect has moved to a site nearby, which isn't counted here.", "HSE06": 0.54, "HISS": 0.69, "TASK": 0.43, "r²SCAN": 0.33}, {"member": "50%: a vacancy of Si, 2.1 Å into the Si₀.₅Ge₀.₅ from interface 1, the (001) interface of Si₀.₅Ge₀.₅ under Si (at Si102, which was bonded to three Si and one Ge), from the valence edge of Si₀.₅Ge₀.₅", "note": "In charge −2 the atoms ended in different forms in HSE06 and r²SCAN, so part of their difference is one of structure.", "HSE06": 0.35, "HISS": 0.49, "TASK": 0.23, "r²SCAN": 0.15}, {"member": "100%: a vacancy of Ge, 2.2 Å into the Ge from interface 1, the (001) interface of Ge under Si (at Ge102, which was bonded to four Ge), from the valence edge of Ge", "HSE06": 0.04, "HISS": 0.18, "TASK": -0.08, "r²SCAN": -0.16}], "agreement": {"margin": 0.05, "HISS against HSE06": {"on_each_member's_sign": {"agree": 2, "disagree": 0, "too_close_to_tell": 1}, "on_each_pair's_order": {"agree": 3, "disagree": 0}, "mean_difference": 0.143, "mean_absolute_difference_as_percent_of_the_mean_size": 46.2, "mean_absolute_difference_in_changes_between_members_as_percent_of_their_mean_size": 2.0}, "TASK against HSE06": {"on_each_member's_sign": {"agree": 2, "disagree": 0, "too_close_to_tell": 1}, "on_each_pair's_order": {"agree": 3, "disagree": 0}, "mean_difference": -0.117, "mean_absolute_difference_as_percent_of_the_mean_size": 37.6, "mean_absolute_difference_in_changes_between_members_as_percent_of_their_mean_size": 2.0}, "r²SCAN against HSE06": {"on_each_member's_sign": {"agree": 2, "disagree": 0, "too_close_to_tell": 1}, "on_each_pair's_order": {"agree": 3, "disagree": 0}, "mean_difference": -0.203, "mean_absolute_difference_as_percent_of_the_mean_size": 65.6, "mean_absolute_difference_in_changes_between_members_as_percent_of_their_mean_size": 2.0}}}, {"quantity": "the level −1/−2, in eV over the valence edge that each member names", "methods_and_checks": ["Plane-wave PAW DFT, with waves that fade out about a cutoff of 510 eV and end at 561, the one k-point (¼, ¼, ¼) and 0.01 eV of Gaussian smearing. The meta-GGA r²SCAN and the screened hybrid HSE06 each relaxed all the atoms, at a fixed lattice. Each cell is a periodic stack of 200 to 350 atoms or so, and a charge's images are corrected for in a model of layered dielectrics. Each charge has the lowest form that a search found near that site with the charge kept at the defect. Where a level lies outside the stack's gap, one of its charges is only metastable, and may lie several eV over a form that gives its carrier to the bands. A layer's band edges are calculated apart, in the same functional on a k-mesh, and lined up by the potential at its inner atoms. They are the bulk material's, and lack a thin layer's confinement, though a monolayer's are those of the lone sheet. A crystal's have r²SCAN's shift from spin–orbit coupling, which nothing else has, and a glass's lie in the tails of its bands. Against 10 measured levels of dangling bonds at Si and SiC under SiO₂, HSE06 was 0.58 eV off on average (28% of the gap). That failed our check, as it did no better between like cases than predicting no change. On Si its +1/0 levels were on average 0.31 eV too low (28%), and its 0/−1 levels 0.13 eV too high (12%). On SiC those of a C adatom over a second-layer C, which may not be the measured centre, were 2.01 eV too high (62%). Against 46 measured levels of main-group defects in bulk crystals, placed in the middle of such stacks' channels, HSE06 gave a value for 43, and was 0.13 eV off on average (7% of the gap). That missed our marks, but beat predicting no change between like cases. Against 24 measured levels of transition metals placed likewise, HSE06 was 0.18 eV off on average (13% of the gap). That passed our check. Against 7 measured valence offsets of heterojunctions, HSE06 was 0.12 eV off on average (23% of their size). That missed our marks, but beat predicting no change between like cases. HSE06's isotropic hyperfine couplings were a median of 22% from 9 measured ones. That missed our marks, but beat predicting no change between like cases."], "members": [{"member": "25%: a vacancy of Si, 2.1 Å into the Si₀.₇₅Ge₀.₂₅ from interface 1, the (001) interface of Si₀.₇₅Ge₀.₂₅ under Si (at Si102, which was bonded to four Si), from the valence edge of Si₀.₇₅Ge₀.₂₅", "note": "In r²SCAN charge +2 lies 0.21 eV lower, by its relaxation alone, once the defect has moved to a site nearby, which isn't counted here. In r²SCAN charge +1 lies 0.19 eV lower, by its relaxation alone, once the defect has moved to a site nearby, which isn't counted here. In r²SCAN charge 0 lies 0.60 eV lower, by its relaxation alone, once the defect has moved to a site nearby, which isn't counted here.", "HSE06": 0.63, "HISS": 0.95, "TASK": 0.42, "r²SCAN": 0.4}, {"member": "50%: a vacancy of Si, 2.1 Å into the Si₀.₅Ge₀.₅ from interface 1, the (001) interface of Si₀.₅Ge₀.₅ under Si (at Si102, which was bonded to three Si and one Ge), from the valence edge of Si₀.₅Ge₀.₅", "note": "In charge −2 the atoms ended in different forms in HSE06 and r²SCAN, so part of their difference is one of structure.", "HSE06": 0.66, "HISS": 0.91, "TASK": 0.6, "r²SCAN": 0.45}, {"member": "100%: a vacancy of Ge, 2.2 Å into the Ge from interface 1, the (001) interface of Ge under Si (at Ge102, which was bonded to four Ge), from the valence edge of Ge", "HSE06": 0.29, "HISS": 0.52, "TASK": 0.24, "r²SCAN": 0.07}], "agreement": {"margin": 0.05, "HISS against HSE06": {"on_each_member's_sign": {"agree": 3, "disagree": 0}, "on_each_pair's_order": {"agree": 2, "disagree": 0, "too_close_to_tell": 1}, "mean_difference": 0.267, "mean_absolute_difference_as_percent_of_the_mean_size": 50.6, "mean_absolute_difference_in_changes_between_members_as_percent_of_their_mean_size": 24.3}, "TASK against HSE06": {"on_each_member's_sign": {"agree": 3, "disagree": 0}, "on_each_pair's_order": {"agree": 2, "disagree": 0, "too_close_to_tell": 1}, "mean_difference": -0.107, "mean_absolute_difference_as_percent_of_the_mean_size": 20.3, "mean_absolute_difference_in_changes_between_members_as_percent_of_their_mean_size": 43.2}, "r²SCAN against HSE06": {"on_each_member's_sign": {"agree": 3, "disagree": 0}, "on_each_pair's_order": {"agree": 2, "disagree": 0, "too_close_to_tell": 1}, "mean_difference": -0.22, "mean_absolute_difference_as_percent_of_the_mean_size": 41.8, "mean_absolute_difference_in_changes_between_members_as_percent_of_their_mean_size": 5.4}}}, {"quantity": "the formation energy of charge 0, in eV, with atoms exchanged with their elements", "methods_and_checks": ["Plane-wave PAW DFT, with waves that fade out about a cutoff of 510 eV and end at 561, the one k-point (¼, ¼, ¼) and 0.01 eV of Gaussian smearing. The meta-GGA r²SCAN and the screened hybrid HSE06 each relaxed all the atoms, at a fixed lattice. Each cell is a periodic stack of 200 to 350 atoms or so, and a charge's images are corrected for in a model of layered dielectrics. Each charge has the lowest form that a search found near that site with the charge kept at the defect. Where a level lies outside the stack's gap, one of its charges is only metastable, and may lie several eV over a form that gives its carrier to the bands. A layer's band edges are calculated apart, in the same functional on a k-mesh, and lined up by the potential at its inner atoms. They are the bulk material's, and lack a thin layer's confinement, though a monolayer's are those of the lone sheet. A crystal's have r²SCAN's shift from spin–orbit coupling, which nothing else has, and a glass's lie in the tails of its bands. Against 10 measured levels of dangling bonds at Si and SiC under SiO₂, HSE06 was 0.58 eV off on average (28% of the gap). That failed our check, as it did no better between like cases than predicting no change. On Si its +1/0 levels were on average 0.31 eV too low (28%), and its 0/−1 levels 0.13 eV too high (12%). On SiC those of a C adatom over a second-layer C, which may not be the measured centre, were 2.01 eV too high (62%). Against 46 measured levels of main-group defects in bulk crystals, placed in the middle of such stacks' channels, HSE06 gave a value for 43, and was 0.13 eV off on average (7% of the gap). That missed our marks, but beat predicting no change between like cases. Against 24 measured levels of transition metals placed likewise, HSE06 was 0.18 eV off on average (13% of the gap). That passed our check. Against 7 measured valence offsets of heterojunctions, HSE06 was 0.12 eV off on average (23% of their size). That missed our marks, but beat predicting no change between like cases. HSE06's isotropic hyperfine couplings were a median of 22% from 9 measured ones. That missed our marks, but beat predicting no change between like cases."], "members": [{"member": "25%: a vacancy of Si, 2.1 Å into the Si₀.₇₅Ge₀.₂₅ from interface 1, the (001) interface of Si₀.₇₅Ge₀.₂₅ under Si (at Si102, which was bonded to four Si), from the valence edge of Si₀.₇₅Ge₀.₂₅", "note": "In r²SCAN charge +2 lies 0.21 eV lower, by its relaxation alone, once the defect has moved to a site nearby, which isn't counted here. In r²SCAN charge +1 lies 0.19 eV lower, by its relaxation alone, once the defect has moved to a site nearby, which isn't counted here. In r²SCAN charge 0 lies 0.60 eV lower, by its relaxation alone, once the defect has moved to a site nearby, which isn't counted here.", "HSE06": 3.96, "HISS": 4.58, "r²SCAN": 3.78}, {"member": "50%: a vacancy of Si, 2.1 Å into the Si₀.₅Ge₀.₅ from interface 1, the (001) interface of Si₀.₅Ge₀.₅ under Si (at Si102, which was bonded to three Si and one Ge), from the valence edge of Si₀.₅Ge₀.₅", "note": "In charge −2 the atoms ended in different forms in HSE06 and r²SCAN, so part of their difference is one of structure.", "HSE06": 3.27, "HISS": 3.93, "r²SCAN": 3.14}, {"member": "100%: a vacancy of Ge, 2.2 Å into the Ge from interface 1, the (001) interface of Ge under Si (at Ge102, which was bonded to four Ge), from the valence edge of Ge", "HSE06": 1.91, "HISS": 2.65, "r²SCAN": 1.83}], "agreement": {"margin": 0.05, "all methods": {"on_each_member's_sign": {"agree": 3, "disagree": 0}, "on_each_pair's_order": {"agree": 3, "disagree": 0}}, "HISS against HSE06": {"on_each_member's_sign": {"agree": 3, "disagree": 0}, "on_each_pair's_order": {"agree": 3, "disagree": 0}, "mean_difference": 0.673, "mean_absolute_difference_as_percent_of_the_mean_size": 22.1, "mean_absolute_difference_in_changes_between_members_as_percent_of_their_mean_size": 5.9}, "r²SCAN against HSE06": {"on_each_member's_sign": {"agree": 3, "disagree": 0}, "on_each_pair's_order": {"agree": 3, "disagree": 0}, "mean_difference": -0.13, "mean_absolute_difference_as_percent_of_the_mean_size": 4.3, "mean_absolute_difference_in_changes_between_members_as_percent_of_their_mean_size": 4.9}}}, {"quantity": "the formation energy of charge −1, in eV, with atoms exchanged with their elements and the Fermi level at the valence edge that each member names", "methods_and_checks": ["Plane-wave PAW DFT, with waves that fade out about a cutoff of 510 eV and end at 561, the one k-point (¼, ¼, ¼) and 0.01 eV of Gaussian smearing. The meta-GGA r²SCAN and the screened hybrid HSE06 each relaxed all the atoms, at a fixed lattice. Each cell is a periodic stack of 200 to 350 atoms or so, and a charge's images are corrected for in a model of layered dielectrics. Each charge has the lowest form that a search found near that site with the charge kept at the defect. Where a level lies outside the stack's gap, one of its charges is only metastable, and may lie several eV over a form that gives its carrier to the bands. A layer's band edges are calculated apart, in the same functional on a k-mesh, and lined up by the potential at its inner atoms. They are the bulk material's, and lack a thin layer's confinement, though a monolayer's are those of the lone sheet. A crystal's have r²SCAN's shift from spin–orbit coupling, which nothing else has, and a glass's lie in the tails of its bands. Against 10 measured levels of dangling bonds at Si and SiC under SiO₂, HSE06 was 0.58 eV off on average (28% of the gap). That failed our check, as it did no better between like cases than predicting no change. On Si its +1/0 levels were on average 0.31 eV too low (28%), and its 0/−1 levels 0.13 eV too high (12%). On SiC those of a C adatom over a second-layer C, which may not be the measured centre, were 2.01 eV too high (62%). Against 46 measured levels of main-group defects in bulk crystals, placed in the middle of such stacks' channels, HSE06 gave a value for 43, and was 0.13 eV off on average (7% of the gap). That missed our marks, but beat predicting no change between like cases. Against 24 measured levels of transition metals placed likewise, HSE06 was 0.18 eV off on average (13% of the gap). That passed our check. Against 7 measured valence offsets of heterojunctions, HSE06 was 0.12 eV off on average (23% of their size). That missed our marks, but beat predicting no change between like cases. HSE06's isotropic hyperfine couplings were a median of 22% from 9 measured ones. That missed our marks, but beat predicting no change between like cases."], "members": [{"member": "25%: a vacancy of Si, 2.1 Å into the Si₀.₇₅Ge₀.₂₅ from interface 1, the (001) interface of Si₀.₇₅Ge₀.₂₅ under Si (at Si102, which was bonded to four Si), from the valence edge of Si₀.₇₅Ge₀.₂₅", "note": "In r²SCAN charge +2 lies 0.21 eV lower, by its relaxation alone, once the defect has moved to a site nearby, which isn't counted here. In r²SCAN charge +1 lies 0.19 eV lower, by its relaxation alone, once the defect has moved to a site nearby, which isn't counted here. In r²SCAN charge 0 lies 0.60 eV lower, by its relaxation alone, once the defect has moved to a site nearby, which isn't counted here.", "HSE06": 4.5, "HISS": 5.27, "r²SCAN": 4.11}, {"member": "50%: a vacancy of Si, 2.1 Å into the Si₀.₅Ge₀.₅ from interface 1, the (001) interface of Si₀.₅Ge₀.₅ under Si (at Si102, which was bonded to three Si and one Ge), from the valence edge of Si₀.₅Ge₀.₅", "note": "In charge −2 the atoms ended in different forms in HSE06 and r²SCAN, so part of their difference is one of structure.", "HSE06": 3.62, "HISS": 4.42, "r²SCAN": 3.29}, {"member": "100%: a vacancy of Ge, 2.2 Å into the Ge from interface 1, the (001) interface of Ge under Si (at Ge102, which was bonded to four Ge), from the valence edge of Ge", "HSE06": 1.95, "HISS": 2.83, "r²SCAN": 1.67}], "agreement": {"margin": 0.05, "all methods": {"on_each_member's_sign": {"agree": 3, "disagree": 0}, "on_each_pair's_order": {"agree": 3, "disagree": 0}}, "HISS against HSE06": {"on_each_member's_sign": {"agree": 3, "disagree": 0}, "on_each_pair's_order": {"agree": 3, "disagree": 0}, "mean_difference": 0.817, "mean_absolute_difference_as_percent_of_the_mean_size": 24.3, "mean_absolute_difference_in_changes_between_members_as_percent_of_their_mean_size": 4.3}, "r²SCAN against HSE06": {"on_each_member's_sign": {"agree": 3, "disagree": 0}, "on_each_pair's_order": {"agree": 3, "disagree": 0}, "mean_difference": -0.333, "mean_absolute_difference_as_percent_of_the_mean_size": 9.9, "mean_absolute_difference_in_changes_between_members_as_percent_of_their_mean_size": 4.3}}}, {"quantity": "the formation energy of charge −2, in eV, with atoms exchanged with their elements and the Fermi level at the valence edge that each member names", "methods_and_checks": ["Plane-wave PAW DFT, with waves that fade out about a cutoff of 510 eV and end at 561, the one k-point (¼, ¼, ¼) and 0.01 eV of Gaussian smearing. The meta-GGA r²SCAN and the screened hybrid HSE06 each relaxed all the atoms, at a fixed lattice. Each cell is a periodic stack of 200 to 350 atoms or so, and a charge's images are corrected for in a model of layered dielectrics. Each charge has the lowest form that a search found near that site with the charge kept at the defect. Where a level lies outside the stack's gap, one of its charges is only metastable, and may lie several eV over a form that gives its carrier to the bands. A layer's band edges are calculated apart, in the same functional on a k-mesh, and lined up by the potential at its inner atoms. They are the bulk material's, and lack a thin layer's confinement, though a monolayer's are those of the lone sheet. A crystal's have r²SCAN's shift from spin–orbit coupling, which nothing else has, and a glass's lie in the tails of its bands. Against 10 measured levels of dangling bonds at Si and SiC under SiO₂, HSE06 was 0.58 eV off on average (28% of the gap). That failed our check, as it did no better between like cases than predicting no change. On Si its +1/0 levels were on average 0.31 eV too low (28%), and its 0/−1 levels 0.13 eV too high (12%). On SiC those of a C adatom over a second-layer C, which may not be the measured centre, were 2.01 eV too high (62%). Against 46 measured levels of main-group defects in bulk crystals, placed in the middle of such stacks' channels, HSE06 gave a value for 43, and was 0.13 eV off on average (7% of the gap). That missed our marks, but beat predicting no change between like cases. Against 24 measured levels of transition metals placed likewise, HSE06 was 0.18 eV off on average (13% of the gap). That passed our check. Against 7 measured valence offsets of heterojunctions, HSE06 was 0.12 eV off on average (23% of their size). That missed our marks, but beat predicting no change between like cases. HSE06's isotropic hyperfine couplings were a median of 22% from 9 measured ones. That missed our marks, but beat predicting no change between like cases."], "members": [{"member": "25%: a vacancy of Si, 2.1 Å into the Si₀.₇₅Ge₀.₂₅ from interface 1, the (001) interface of Si₀.₇₅Ge₀.₂₅ under Si (at Si102, which was bonded to four Si), from the valence edge of Si₀.₇₅Ge₀.₂₅", "note": "In r²SCAN charge +2 lies 0.21 eV lower, by its relaxation alone, once the defect has moved to a site nearby, which isn't counted here. In r²SCAN charge +1 lies 0.19 eV lower, by its relaxation alone, once the defect has moved to a site nearby, which isn't counted here. In r²SCAN charge 0 lies 0.60 eV lower, by its relaxation alone, once the defect has moved to a site nearby, which isn't counted here.", "HSE06": 5.13, "HISS": 6.22, "r²SCAN": 4.51}, {"member": "50%: a vacancy of Si, 2.1 Å into the Si₀.₅Ge₀.₅ from interface 1, the (001) interface of Si₀.₅Ge₀.₅ under Si (at Si102, which was bonded to three Si and one Ge), from the valence edge of Si₀.₅Ge₀.₅", "note": "In charge −2 the atoms ended in different forms in HSE06 and r²SCAN, so part of their difference is one of structure.", "HSE06": 4.28, "HISS": 5.33, "r²SCAN": 3.74}, {"member": "100%: a vacancy of Ge, 2.2 Å into the Ge from interface 1, the (001) interface of Ge under Si (at Ge102, which was bonded to four Ge), from the valence edge of Ge", "HSE06": 2.25, "HISS": 3.35, "r²SCAN": 1.74}], "agreement": {"margin": 0.05, "all methods": {"on_each_member's_sign": {"agree": 3, "disagree": 0}, "on_each_pair's_order": {"agree": 3, "disagree": 0}}, "HISS against HSE06": {"on_each_member's_sign": {"agree": 3, "disagree": 0}, "on_each_pair's_order": {"agree": 3, "disagree": 0}, "mean_difference": 1.08, "mean_absolute_difference_as_percent_of_the_mean_size": 27.8, "mean_absolute_difference_in_changes_between_members_as_percent_of_their_mean_size": 1.7}, "r²SCAN against HSE06": {"on_each_member's_sign": {"agree": 3, "disagree": 0}, "on_each_pair's_order": {"agree": 3, "disagree": 0}, "mean_difference": -0.557, "mean_absolute_difference_as_percent_of_the_mean_size": 14.3, "mean_absolute_difference_in_changes_between_members_as_percent_of_their_mean_size": 3.8}}}]}